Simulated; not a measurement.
{"formula": "BaGa2Te4", "space_group": "Cccm", "property": "phonon spectrum", "method": {"name": "harmonic phonons by finite displacements in r²SCAN+rVV10", "program": "The DFT code for the forces and phonopy 4.13 for the interpolation, with our own scripts for the force constants and sums", "known_error": "In our tests of r²SCAN on insulators without moments, the highest optical frequency at Γ, without any longitudinal shift, was typically 1.3% from the measured one (91 crystals) and the entropy at 298 K 1.2% (62), with nine in ten within about 6 and 4%, but one soft polar mode was 30% too low."}, "notes": ["The force constants are from frozen waves at 6 distinct wavevectors, on a superlattice that is at least 13 Å across.", "The LO–TO splitting is from Born charges and ε∞ found by perturbation theory with r²SCAN.", "The sums over the modes are given whether or not the crystal survives to each temperature, and leave out anharmonicity and thermal expansion.", "An instability between the calculated wavevectors could be missed, as could a weak one to a uniform strain.", "The Debye temperature is that of a Debye spectrum with the same mean frequency, and can lie far from the usual one, which rests on the sound waves.", "The dispersion's lines are in the reciprocal axes of the conventional cell, and run from Γ up to the wave that doubles the primitive cell. A point with * is interpolated, which is least sure for the lowest branches, and can make a real mode imaginary. At ζ = 0 the longitudinal modes have their shift for that direction.", "Wavevectors q are in the reciprocal axes of the conventional cell. After ≡ comes the shortest equivalent one.", "The values leave out spin–orbit coupling.", "The remaining notes are on the crystal's structure and ground state.", "Without spin–orbit coupling, a narrow gap in r²SCAN+rVV10 of a compound of Sb, Te, Hg or Tl can be too wide as well as too narrow.", "With spin–orbit coupling a gap in r²SCAN+rVV10 is usually too narrow, so it needn't be nearer the real one than the gap without."], "structure": {"cell": {"a": 6.743, "b": 12.023, "c": 12.06}, "sites": [["Ba", "4a", 0, 0, 0.25], ["Ga", "8l", 0.0007, 0.2551, 0], ["Te", "8k", 0.25, 0.25, 0.1686], ["Te", "8l", 0.2433, 0.9186, 0]], "relaxed_in": "r²SCAN+rVV10", "starting_structure": "a calculated one from the Alexandria database"}, "values": {"has_imaginary_modes": false, "highest_frequency_cm-1": 237, "optical_frequencies_at_gamma_cm-1": [29, 36, 38, 43, 50, 54, 54, 62, 64, 66, 66, 72, 76, 87, 89, 93, 95, 98, 101, 107, 109, 111, 112, 121, 128, 140, 141, 170, 172, 172, 173, 180, 181, 204, 206, 206, 217, 235, 237], "frequencies_at_zone_boundary_cm-1": {"q = (0, 0, 1/2)": [20, 20, 21, 21, 36, 36, 42, 42, 56, 56, 62, 62, 66, 66, 76, 76, 82, 82, 96, 96, 106, 106, 106, 106, 115, 115, 125, 125, 140, 140, 171, 171, 172, 172, 180, 180, 206, 206, 217, 217, 236, 236], "q = (1/2, 1/2, 1/2)": [30, 39, 41, 43, 49, 49, 52, 54, 57, 60, 62, 64, 69, 69, 70, 76, 77, 79, 86, 87, 92, 95, 107, 108, 109, 111, 134, 134, 134, 134, 171, 172, 173, 174, 201, 204, 209, 209, 217, 221, 221, 226], "q = (1/2, 1/2, 0)": [30, 33, 36, 43, 50, 50, 51, 54, 54, 61, 66, 66, 70, 72, 73, 74, 78, 79, 80, 91, 92, 93, 104, 108, 110, 112, 134, 134, 134, 134, 171, 172, 172, 174, 202, 204, 209, 210, 216, 219, 222, 228], "q = (1, 0, 0) ≡ (0, 1, 0)": [33, 37, 42, 45, 46, 46, 50, 51, 54, 56, 57, 65, 68, 76, 83, 83, 88, 90, 90, 92, 93, 95, 98, 107, 108, 111, 125, 126, 140, 141, 170, 170, 170, 172, 182, 183, 205, 217, 218, 218, 237, 237], "q = (1, 0, 1/2) ≡ (0, 1, 1/2)": [37, 37, 43, 43, 43, 43, 54, 54, 56, 56, 65, 65, 66, 66, 84, 84, 89, 89, 89, 89, 94, 94, 105, 105, 108, 108, 126, 126, 141, 141, 170, 170, 171, 171, 182, 182, 212, 212, 218, 218, 237, 237]}, "dispersion_cm-1": {"(ζ, 0, 0)": {"ζ = 0": [0, 0, 0, 29, 35, 38, 43, 50, 54, 55, 62, 64, 66, 66, 72, 76, 87, 89, 93, 95, 99, 101, 107, 109, 111, 112, 121, 128, 140, 141, 170, 172, 172, 173, 181, 199, 204, 206, 217, 222, 235, 237], "ζ = 1/2*": [32, 37, 40, 43, 45, 51, 51, 55, 56, 60, 65, 66, 67, 68, 71, 73, 79, 79, 82, 92, 97, 98, 98, 103, 111, 114, 133, 134, 134, 135, 171, 172, 172, 173, 203, 203, 209, 210, 217, 218, 224, 228], "ζ = 1": [33, 37, 42, 45, 46, 46, 50, 51, 54, 56, 57, 65, 68, 76, 83, 83, 88, 90, 90, 92, 93, 95, 98, 107, 108, 111, 125, 126, 140, 141, 170, 170, 170, 172, 182, 183, 205, 217, 218, 218, 237, 237]}, "(0, ζ, 0)": {"ζ = 0": [0, 0, 0, 29, 35, 38, 43, 50, 54, 54, 62, 64, 66, 67, 72, 76, 87, 89, 93, 95, 98, 106, 107, 109, 111, 112, 121, 132, 140, 141, 170, 172, 172, 173, 180, 182, 204, 206, 217, 219, 235, 237], "ζ = 1/2*": [21, 23, 36, 38, 42, 42, 42, 55, 55, 56, 57, 65, 69, 70, 74, 77, 86, 88, 88, 93, 97, 103, 108, 108, 108, 111, 123, 128, 140, 141, 170, 171, 171, 172, 181, 183, 204, 212, 217, 219, 236, 237], "ζ = 1": [33, 37, 42, 45, 46, 46, 50, 51, 54, 56, 57, 65, 68, 76, 83, 83, 88, 90, 90, 92, 93, 95, 98, 107, 108, 111, 125, 126, 140, 141, 170, 170, 170, 172, 182, 183, 205, 217, 218, 218, 237, 237]}, "(0, 0, ζ)": {"ζ = 0": [0, 0, 0, 29, 35, 38, 43, 50, 54, 54, 62, 64, 66, 67, 72, 76, 87, 89, 93, 95, 98, 101, 107, 109, 112, 121, 121, 128, 140, 141, 170, 172, 172, 173, 180, 181, 206, 206, 217, 218, 235, 237], "ζ = 1/4*": [10, 11, 19, 27, 30, 38, 46, 46, 52, 55, 62, 64, 65, 67, 73, 78, 82, 85, 94, 97, 101, 102, 107, 110, 110, 119, 122, 127, 140, 141, 170, 172, 172, 173, 180, 181, 206, 206, 217, 218, 235, 237], "ζ = 1/2": [20, 20, 21, 21, 36, 36, 42, 42, 56, 56, 62, 62, 66, 66, 76, 76, 82, 82, 96, 96, 106, 106, 106, 106, 115, 115, 125, 125, 140, 140, 171, 171, 172, 172, 180, 180, 206, 206, 217, 217, 236, 236]}}, "density_of_states": {"bin_width_cm-1": 20, "percent_of_modes": [1, 7, 17, 14, 14, 10, 9, 1, 10, 3, 11, 5]}, "mean_frequency_cm-1": 113, "mean_frequency_by_element_cm-1": {"Ba": 76, "Ga": 160, "Te": 98}, "debye_temperature_of_the_mean_frequency_K": 217, "widest_gap_cm-1": 29, "branch_groups": [{"branches": 30, "range_cm-1": [0, 141], "kinetic_energy_percent": {"Te": 68, "Ba": 20, "Ga": 12}}, {"branches": 4, "range_cm-1": [170, 174], "kinetic_energy_percent": {"Ga": 66, "Te": 33}}, {"branches": 8, "range_cm-1": [180, 237], "kinetic_energy_percent": {"Ga": 73, "Te": 27}}], "zero_point_energy_meV_per_atom": 21.0, "vibrational_free_energy_meV_per_atom": {"50 K": 19, "100 K": 12, "200 K": -17, "298 K": -58, "600 K": -228, "1000 K": -512}, "vibrational_entropy_J_per_K_mol_atoms": {"50 K": 8.8, "100 K": 20.1, "200 K": 35.1, "298 K": 44.6, "600 K": 61.8, "1000 K": 74.4}, "isochoric_heat_capacity_J_per_K_mol_atoms": {"50 K": 12.6, "100 K": 19.6, "200 K": 23.3, "298 K": 24.2, "600 K": 24.7, "1000 K": 24.9}, "isochoric_specific_heat_at_298_K_J_per_g_K": 0.215, "mean_on_site_force_constant_N_per_m": {"Ba": 54, "Ga": 123, "Te": 93}, "rms_displacement_along_one_axis_at_298_K_Å": {"Ba": 0.13, "Ga": 0.122, "Te": 0.122}, "rms_displacement_along_one_axis_at_0_K_Å": {"Ba": 0.044, "Ga": 0.047, "Te": 0.042}, "rms_displacement_by_axis_at_298_K_Å": {"Ba": {"a": 0.151, "b": 0.116, "c": 0.12}, "Ga": {"a": 0.103, "b": 0.128, "c": 0.131}, "Te": {"a": 0.119, "b": 0.123, "c": 0.123}}}, "ground_state": {"method": "r²SCAN+rVV10", "program": "dft", "energy_above_hull_meV_per_atom": 0, "magnetic_order": "none"}, "notes_on_the_results": {"notes": ["The optical frequencies at Γ are without the shift of the longitudinal modes, which takes none above the highest.", "The zone's boundary is listed only where a wave doubles the cell. The softest mode there has 66% of its kinetic energy on Te, 18% on Ba and 16% on Ga."]}, "run_times": {"this_property": ["r²SCAN+rVV10 single point, 58 runs: from 15 s (14 atoms, 128 k-points) to 78 s (28 atoms, 64 k-points) on 16 vCPUs (AMD EPYC), summing to 51 min.", "r²SCAN DFPT permittivity and Born charges with their ground state (14 atoms, 48 k-points, 196-point k-mesh for the density and further k-points of its own for the field's response): 2.2 min on 16 vCPUs (AMD EPYC).", "phonopy, phonon spectrum and thermal properties from given force constants (14 atoms): 3 s on 4 vCPUs (AMD EPYC).", "phonopy, phonon density of states from given force constants (14 atoms): 2 s on 4 vCPUs (AMD EPYC).", "phonopy, phonon dispersion from given force constants (14 atoms): 2 s on 4 vCPUs (AMD EPYC).", "Together these used 14 vCPU-hours."]}}